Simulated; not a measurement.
{"formula": "AgSbS2", "space_group": "P2/c", "property": "electric field gradients and quadrupole couplings", "method": {"name": "r²SCAN", "program": "dft", "known_error": "In our tests on 74 crystals, 83 quadrupole couplings of various elements lay typically 10% from the measured ones, and within 25% four times in five, though small ones can be far off."}, "notes": ["The gradients are for atoms at rest. Vzz is the tensor's principal value of largest size. A coupling is the size of eQVzz/h, for the isotope's tabulated quadrupole moment Q (Stone, IAEA, INDC(NDS)-0833, 2021). A site's number counts its element's sites in the structure's order.", "Spin–orbit coupling is left out, which can move the gradients at and beside Sb. In our tests it moved some heavy elements' by next to nothing, and Bi's in Bi₂Se₃ by over half.", "The remaining notes are on the crystal's structure and ground state.", "r²SCAN puts Cu's and Ag's filled d levels too high, so such a compound's gap is typically 0.6 to 1.1 eV too narrow, and can close."], "caution": "Some of these results are doubtful; see the notes after them.", "structure": {"cell": {"a": 5.667, "b": 5.777, "c": 12.194, "beta": 116.35}, "sites": [["Ag", "4g", 0.1257, 0.2238, 0.1271], ["Sb", "4g", 0.3909, 0.2622, 0.8772], ["S", "4g", 0.1754, 0.2365, 0.6244], ["S", "4g", 0.3606, 0.3137, 0.3703]], "relaxed_in": "r²SCAN", "starting_structure": "a calculated one from the Alexandria database"}, "values": {"sites": {"Ag": {"Vzz_1e21_V_per_m2": 2.96, "asymmetry": 0.29}, "Sb": {"Vzz_1e21_V_per_m2": -22.4, "asymmetry": 0.63, "Vzz_axis": "at 43° to its shortest bond (to S)", "isotope": "121Sb", "quadrupole_coupling_size_MHz": 294, "highest_NQR_line_MHz": 82.6}, "S1": {"Vzz_1e21_V_per_m2": 7.73, "asymmetry": 0.96, "isotope": "33S", "quadrupole_coupling_size_MHz": 13.0, "highest_NQR_line_MHz": 7.42}, "S2": {"Vzz_1e21_V_per_m2": 8.73, "asymmetry": 0.84, "isotope": "33S", "quadrupole_coupling_size_MHz": 14.6, "highest_NQR_line_MHz": 8.13}}}, "ground_state": {"method": "r²SCAN", "program": "dft", "energy_above_hull_meV_per_atom": 32, "magnetic_order": "none"}, "notes_on_the_results": {"notes": ["By Löwdin's projections, Sb's p orbital along the axis of Vzz holds 0.94 electrons, and the two across it 0.75 each on average. These counts move charge from anions to cations, so they compare only between sites with like neighbours, and to about 0.03 electron. In our tests an imbalance of under 0.2 electron followed the gradient poorly.", "Where the asymmetry is near 1, Vzz's sign and axis say little.", "The remaining notes are on the crystal's structure and ground state.", "The crystal lies 32 meV per atom above another structure of this formula, a measured one (COD 9002733) in space group C2/c."]}, "run_times": {"this_property": ["r²SCAN single point with electric field gradients (16 atoms, 120 k-points): 5 s on 16 vCPUs (AMD EPYC).", "r²SCAN single point (16 atoms, 120 k-points): 15 s on 16 vCPUs (Intel Xeon).", "Together these used 5.3 vCPU-minutes."]}}